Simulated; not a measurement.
{"formula": "Sr4ZnN", "space_group": "C2/m", "property": "relaxed structure and formation energy", "method": {"name": "r²SCAN+rVV10", "program": "dft", "known_error": "On layered crystals in our tests, it missed measured formation enthalpies by 0.08 eV per atom and volumes by 1.9% on average. Its competing phases and elements may have used any of our builds. Put on one zero, their energies agreed within 0.13 meV per atom in nine of ten, but about one magnetic run in fifty ended in another state."}, "notes": ["The states at the Fermi level are averaged over about 0.1 eV.", "A label such as Sr1 counts that element's sites, in the structure's order.", "The formation energy is relative to fcc Sr (ferromagnetic in r²SCAN+rVV10, unlike the real metal; the moments lower that metal by about 8 meV per Sr atom), hcp Zn and N₂ molecules."], "caution": "Some of these results are doubtful; see the notes after them.", "values": {"formation_energy_eV_per_atom": -0.333, "cohesive_energy_eV_per_atom": 2.71, "band_gap_eV": 0.0, "states_at_fermi_level_per_eV_per_atom": 0.45, "unenhanced_sommerfeld_coefficient_mJ_per_K2_per_mol_of_atoms": 1.07, "density_g_per_cm3": 3.33, "volume_Å3_per_atom": 35.72, "magnetic_order": "antiferromagnetic", "kind_of_order_is_decided_in_this_method": false, "net_moment_μB_per_formula_unit": 0.0, "dimensions_of_bonding": 2, "is_polar": false, "nearest_neighbours_Å": {"Sr–N": 2.41, "Zn–Zn": 2.91}, "neighbours": {"Sr1": "2 N at 2.53 and 3.47 Å and 3 Zn (1 at 3.02 and 2 at 3.22 Å)", "Sr2": "1 N at 2.41 Å", "Sr3": "1 N at 2.56 Å, 3 Zn (1 at 3.21 and 2 at 3.63 Å) and 2 Sr at 3.59 Å", "Sr4": "2 N at 2.59 Å (168° apart) and 1 Zn at 3.23 Å", "Zn": "2 Zn at 2.91 Å and 7 Sr (5 at 3.02 to 3.23 and 2 at 3.63 Å)", "N": "6 Sr (5 at 2.41 to 2.59 and 1 at 3.47 Å) [NSr₅ square pyramid]"}, "shortest_distances_of_other_pairs_Å": {"Sr–Sr": 3.58}, "energy_above_hull_meV_per_atom": null}, "structure": {"cell": {"a": 15.312, "b": 5.159, "c": 11.929, "beta": 114.51}, "sites": [["Sr", "4i", 0.0747, 0, 0.4143], ["Sr", "4i", 0.1115, 0, 0.9249], ["Sr", "4i", 0.279, 0, 0.7494], ["Sr", "4i", 0.3974, 0, 0.305], ["Zn", "4i", 0.2886, 0, 0.4858], ["N", "4i", 0.1036, 0, 0.7185]], "relaxed_in": "r²SCAN+rVV10", "before_relaxation": {"source": "a calculated one from the Alexandria database", "space_group": "C2/m", "cell": {"a": 15.47, "b": 5.226, "c": 12.02, "beta": 114.14}, "sites": [["Sr", "4i", 0.0743, 0, 0.4049], ["Sr", "4i", 0.116, 0, 0.9326], ["Sr", "4i", 0.2726, 0, 0.745], ["Sr", "4i", 0.401, 0, 0.3032], ["Zn", "4i", 0.2917, 0, 0.4852], ["N", "4i", 0.1021, 0, 0.7257]]}}, "notes_on_the_results": {"notes": ["A learned potential took the first steps in at least one of the crystal's relaxations, and DFT finished the one that gave this structure. No distortion of lower symmetry was looked for, except any that an order of spins or orbitals brings, so the crystal may be unstable against one.", "The energy above the hull has no value, since the competing phases weren't searched for spins that no one atom holds, which could lower them too. Nor were the elements, so the formation energy may be too low. The crystal's state without spin lies at least 101 meV per atom above the hull, by our list of measured and predicted phases in the same method, and perhaps much more.", "The strongest bonds, judged by their lengths, form layers, and the shortest contact between those is Sr–Sr at 4.38 Å.", "The magnetic order is undecided, since the lowest states are too close to rank with confidence. The spin density's absolute value adds up to 1.27 μB per formula unit, and the moments within atomic spheres, without their signs, to 0.10. Before it's relaxed, this state lies 8.6 meV per atom below the one without spin. Another pattern of the spins is too close in energy to rank, so the pattern is in doubt, and with it the bands near the Fermi level. DFT often gives a metal weak moments that the real one lacks, so this one's may not be real.", "The Sr–Sr contact of 4.38 Å isn't counted as a bond, but is at most 5% longer than the bonds in Sr metal, so the crystal's bonding may well be three-dimensional after all."]}, "run_times": {"relaxation_and_ground_state": ["The learned potential PET-MAD, first guess at the structure, which DFT may not use (12 atoms): 10 s on 4 vCPUs (AMD EPYC).", "r²SCAN+rVV10 single point, 2 runs (12 atoms, 24 k-points, spin-polarised): 35 to 48 s each on 4 vCPUs (Intel Xeon).", "r²SCAN+rVV10 single point, 2 runs (12 atoms, 100 k-points, light settings): 25 s and 57 s (spin-polarised) on 16 vCPUs (Intel Xeon).", "r²SCAN+rVV10 relaxation, 3 runs (12 atoms): from 24 s (240 k-points, 3 steps) to 40 s (108 k-points, 8 steps) on 16 vCPUs (Intel Xeon), summing to 96 s.", "r²SCAN+rVV10 single point, 24 runs: from 7 s (12 atoms, 48 k-points, light settings) to 13 min (12 atoms, 240 k-points, spin-polarised) on 4 vCPUs (Intel Xeon), summing to 75 min.", "r²SCAN+rVV10 single point, 2 runs (24 atoms, 120 k-points, spin-polarised): 3.1 min each on 16 vCPUs (Intel Xeon).", "r²SCAN+rVV10 relaxation, 2 runs (24 atoms, spin-polarised): 1.8 min (48 k-points, 10 steps) and 4.7 min (120 k-points, 4 steps) on 16 vCPUs (Intel Xeon).", "r²SCAN+rVV10 single point with band energies (24 atoms, 120 k-points, bands at 114 k-points, spin-polarised): 3.9 min on 16 vCPUs (Intel Xeon).", "Together these used 10 vCPU-hours."]}}